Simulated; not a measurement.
{"formula": "BiScS3", "space_group": "P2_1/m", "property": "Seebeck coefficient against doping and temperature", "of": {"carriers": "electrons"}, "method": {"name": "Boltzmann equation at a constant relaxation time, on HSE06's bands with spin–orbit coupling, as our own script fitted them to its levels and r²SCAN's", "program": "The DFT code and BoltzTraP2 26.3.1", "known_error": "In our only tests with gaps over 1 eV in r²SCAN, on three oxides and TiCoSb, whose gaps reach 2.2 eV, it fell short of all 14 measured coefficients, typically by a third. Our checks add no k-points between the lines that a note describes, so a value can occasionally be off by several times what they show, above all where many bands cross near an edge, as in a supercell."}, "notes": ["Each mass is that of one parabolic band with as many electrons and the same conductivity or Seebeck coefficient.", "While one sign of carrier conducts, the coefficient depends on how the relaxation time changes with energy, and not on its length. The second set of values has scattering in proportion to the density of states, which in doped crystals missed measurements by more, nearly always falling short, and sometimes had the wrong sign.", "The highest power factor is sought among the dopings of 10¹⁷ to 10²¹ per cm³ that give the coefficient the carriers' own sign, and leave the Fermi level within 0.5 eV of the gap.", "Doping only moves the Fermi level in the static crystal's bands, which is crude at 10²¹ per cm³. Phonon drag and polarons are left out, and whether the crystal can be so doped or so heated isn't calculated.", "The remaining notes are on the crystal's structure and ground state.", "Without spin–orbit coupling, the gap in r²SCAN+rVV10 of a compound of Pb, Bi or Po can be far wider than the real one, as it is in PbTe and Bi₂Te₃.", "With spin–orbit coupling a gap in r²SCAN+rVV10 is usually too narrow, so it needn't be nearer the real one than the gap without."], "caution": "Some of these results are doubtful; see the notes after them.", "structure": {"cell": {"a": 6.365, "b": 3.831, "c": 10.6, "beta": 103.85}, "sites": [["Bi", "2e", 0.1316, 0.25, 0.1599], ["Sc", "2e", 0.2622, 0.25, 0.5174], ["S", "2e", 0.5184, 0.25, 0.3557], ["S", "2e", 0.7262, 0.25, 0.9698], ["S", "2e", 0.9536, 0.25, 0.6301]], "relaxed_in": "r²SCAN+rVV10", "starting_structure": "a calculated one from the Alexandria database"}, "values": {"net_doping_per_cm3": [1e+18, 1e+19, 1e+20, 1e+21], "seebeck_coefficient_microvolt_per_K": {"300 K": [-520, -324, -144, -20], "600 K": [-601, -403, -209, -38], "900 K": [-638, -441, -244, -56]}, "seebeck_coefficient_with_scattering_by_density_of_states_microvolt_per_K": {"300 K": [-466, -271, -107, -1], "600 K": [-560, -363, -176, -18], "900 K": [-605, -408, -214, -35]}, "seebeck_coefficient_by_axis_microvolt_per_K": {"best conducting": {"300 K": [-517, -321, -143, -30], "600 K": [-603, -406, -213, -55], "900 K": [-647, -449, -253, -73]}, "second": {"300 K": [-524, -328, -148, -7], "600 K": [-600, -402, -206, -15], "900 K": [-630, -432, -234, -28]}, "third": {"300 K": [-484, -286, -91, null], "600 K": [-548, -350, -157, null], "900 K": [-592, -411, null, null]}}, "conductivity_over_relaxation_time_1e18_per_ohm_m_s": {"300 K": [0.041, 0.41, 3.9, 26], "600 K": [0.036, 0.36, 3.5, 24], "900 K": [0.032, 0.32, 3.1, 22]}, "conductivity_over_relaxation_time_by_axis_1e18_per_ohm_m_s": {"best conducting": {"300 K": [0.064, 0.63, 5.8, 43], "600 K": [0.055, 0.55, 5.3, 41], "900 K": [0.05, 0.5, 4.8, 38]}, "second": {"300 K": [0.058, 0.58, 5.6, 34], "600 K": [0.052, 0.52, 5.0, 30], "900 K": [0.045, 0.44, 4.3, 26]}, "third": {"300 K": [0.0024, 0.024, 0.17, null], "600 K": [0.0014, 0.014, 0.12, null], "900 K": [0.001, 0.01, null, null]}}, "undoped_seebeck_coefficient_microvolt_per_K": {"600 K": 66, "900 K": 43}, "undoped_seebeck_coefficient_with_scattering_by_density_of_states_microvolt_per_K": {"600 K": 157, "900 K": 86}, "undoped_seebeck_coefficient_by_axis_microvolt_per_K": {"best conducting": {"600 K": 180, "900 K": 101}, "second": {"600 K": -378, "900 K": -213}, "third": {"600 K": 1167, "900 K": 850}}, "undoped_conductivity_over_relaxation_time_1e18_per_ohm_m_s": {"600 K": 1e-05, "900 K": 0.0015}, "undoped_conductivity_over_relaxation_time_by_axis_1e18_per_ohm_m_s": {"best conducting": {"600 K": 1.6e-05, "900 K": 0.0023}, "second": {"600 K": 1.2e-05, "900 K": 0.0019}, "third": {"600 K": 3e-06, "900 K": 0.00043}}, "undoped_carriers_of_each_sign_per_cm3": {"600 K": 130000000000000.0, "900 K": 2.3e+16}, "fermi_level_above_the_conduction_band_bottom_eV": {"300 K": [-0.09, -0.03, 0.05, 0.27], "600 K": [-0.24, -0.12, 0.01, 0.27], "900 K": [-0.41, -0.23, -0.04, 0.25]}, "conductivity_mass_in_electron_masses": {"300 K": [0.68, 0.68, 0.73, 1.1], "600 K": [0.78, 0.78, 0.81, 1.2], "900 K": [0.89, 0.89, 0.92, 1.3]}, "seebeck_mass_in_electron_masses": {"300 K": [1.2, 1.2, 1.2, 0.66], "600 K": [1.1, 1.1, 1.1, 0.64], "900 K": [1.0, 1.0, 1.0, 0.63]}, "highest_power_factor_over_relaxation_time_1e10_W_per_m_K2_s": {"300 K": 8.1, "600 K": 16, "900 K": 20}, "doping_at_that_power_factor_per_cm3": {"300 K": 1e+20, "600 K": 2e+20, "900 K": 2e+20}, "seebeck_coefficient_at_that_power_factor_microvolt_per_K": {"300 K": -147, "600 K": -169, "900 K": -180}, "gap_of_these_bands_eV": 1.39}, "ground_state": {"method": "r²SCAN+rVV10", "program": "dft", "energy_above_hull_meV_per_atom": 50, "magnetic_order": "none"}, "notes_on_the_results": {"notes": ["The bands are r²SCAN's, corrected by a fit to HSE06's own levels at 47 k-points. Near the edges the fit misses a point that is left out of it by about 3 meV, on average.", "The bands have a gap of 1.39 eV, against a gap of 1.06 eV in r²SCAN with spin–orbit coupling.", "Within 0.3 eV of their bottom, the conduction bands have minima at the zone-boundary point k = (0.5, 0, −0.5) (one valley). Here k is in the reciprocal axes of the conventional cell. Valleys with a barrier of under 15 meV between them count as one. Where two bands cross, the interpolation can make the crossing look like a valley.", "The sums count the calculated bands' states within 1.2 eV of the band edges, with BoltzTraP2's limit on the Fermi function's argument (fd._FD_XMAX) set to 60. For the second set, our script finds the mean squared velocity at each energy in bins of 0.005 meV, on up to eight randomly shifted k-meshes.", "BoltzTraP2 interpolated the bands from 758 k-points that symmetry leaves distinct, and misses further points near the edges by about 1 meV. The crystal's lattice planes lie up to 10.3 Å apart, so each k-point near a band edge was put on a line of 12 across the zone, at right angles to those planes. As a check, the sums were repeated with lines of half as many, and with a Fourier series that is smoother from one line to the next, each time with other random shifts. That changes the given tables of Seebeck coefficients and conductivities by 1% or less, with a coefficient's size taken as at least 86 μV/K and at most 500. The values along an axis are null wherever it conducts under 2% as well as the best, since the fit's errors of a few meV can exceed the bands' own dispersion along it.", "The undoped values hang on the gap, and the coefficient above all on the assumption that electrons and holes have the same relaxation time. At 600 and 900 K they hold only for a perfect crystal, since a real one's defects can outnumber so few carriers. At 300 K so few carriers cross the gap that they aren't given.", "The values without an axis are for grains of all orientations side by side. In so low a symmetry the axes are the conductivity's principal ones, which are found anew at each doping and temperature. It can conduct under 5% as well along the third as it does at best, so the coefficient there is of little use, and a few carriers of the other sign can set it."]}, "run_times": {"this_property": ["r²SCAN single point, 2 runs (10 atoms): 9 s (36 k-points) and 20 s (150 k-points) on 4 vCPUs (AMD EPYC).", "r²SCAN single point with band energies (10 atoms, 36 k-points, bands at 101 k-points): 8 s on 16 vCPUs (AMD EPYC).", "r²SCAN single point with band energies, 2 runs (10 atoms, 36 k-points): 10 s (bands at 24 k-points) and 13 s (bands at 10 k-points) on 4 vCPUs (AMD EPYC).", "r²SCAN+SOC single point with band energies, 8 runs (10 atoms, 36 k-points): from 13 s (bands at 8 k-points) to 87 s (bands at 133 k-points) on 16 vCPUs, summing to 6.5 min.", "Gaussian-process model of a hybrid's correction to the bands, 3 runs: 2 to 3 s each on 4 vCPUs (AMD EPYC), summing to 8 s.", "HSE06+SOC single point with band energies, 2 runs (10 atoms, 18 k-points, light settings): 2.4 min (bands at 22 k-points) and 2.4 min (bands at 17 k-points) on 16 vCPUs (AMD EPYC).", "BoltzTraP2, band interpolation and Boltzmann transport, 3 runs (10 atoms, 7 bands): from 10 s (758 irreducible k-points) to 11 s (668 irreducible k-points) on 4 vCPUs (Intel Xeon), summing to 31 s.", "BoltzTraP2, band interpolation and search for valleys (10 atoms, 7 bands, 365 irreducible k-points): 3 s on 4 vCPUs (Intel Xeon).", "Together these used 3.2 vCPU-hours."]}}